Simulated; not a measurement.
{"formula": "BaSr3Ag4", "space_group": "Pm", "property": "orbital make-up of the electronic states", "method": {"name": "r²SCAN, with Löwdin's projections of the states", "program": "our DFT code", "known_error": "In our tests on 61 crystals, our DFT code and VASP agreed within 0.05 eV on a centre and 1 point on a share nine times in ten, but another choice of orbitals often changes a share by 10 to 60% of itself, and typically moves a centre by 0.1 eV, or by 0.3 for an early metal's d and 0.7 for a metal's p."}, "notes": ["Our DFT code projects the states on free atoms' orbitals, made orthogonal by Löwdin's method, and our own script averages over energy, so counts and shares are approximate.", "A shell's centre is the mean energy of the middle 80% of its filled states, over all its element's atoms, and its marks are the means around their 10% and 90% points. Its count includes its share of the bonds, so a formally empty shell has one too.", "Energies are from the Fermi level, and states are counted down to −12 eV, or −17 for Ba 5p. A shell may have gaps between its marks, so its centre is a mean and needn't be a level. Weight in a distant band can pull a mark far out, and the centre too.", "Densities of states are of both spins, and are converged to about 5%, except beside narrow peaks and in dips. Those at the Fermi level are averaged over about 0.1 eV, so beside a steep edge they take in its tail.", "The rest of the states lies in shells that aren't named, such as most elements' outer s, or in no orbital, as between the atoms. Most metals' empty p shells aren't projected on, so their neighbours' counts and shares take in part of that weight.", "The empty d shells of Ba and Sr are projected on for the shares, and not for the counts.", "The d shells of Ba and Sr are wide enough to take in part of the neighbours' states, so their weight at the Fermi level can be too high.", "These states are calculated without spin–orbit coupling, which would split Ba 5p."], "values": {"filled_shells": {"Ba 5p": {"electrons_per_atom": 6.0, "centre_eV": -14.31, "lower_mark_eV": -14.4, "upper_mark_eV": -14.3}, "Ag 4d": {"electrons_per_atom": 9.9, "centre_eV": -4.98, "lower_mark_eV": -5.5, "upper_mark_eV": -4.4}}, "states_at_the_fermi_level_per_eV_per_atom": 0.56, "mean_states_per_eV_per_atom_in_ranges_from_the_fermi_level": {"−1.5 to 0 eV": 0.34, "−0.3 to 0 eV": 0.56, "0 to 0.3 eV": 0.58, "0 to 1.5 eV": 0.94}, "shares_at_the_fermi_level_percent": {"Sr 4d": 40, "Ba 5d": 19, "Ag 4d": 2, "the rest": 39}, "states_at_the_fermi_level_per_eV_per_atom_of_its_element": {"Ba 5d": 0.87, "Sr 4d": 0.6, "Ag 4d": 0.025}}, "structure": {"cell": {"a": 6.443, "b": 4.812, "c": 8.448, "beta": 90.59}, "sites": [["Ba", "1a", 0, 0, 0], ["Sr", "1a", 0.239, 0, 0.4993], ["Sr", "1b", 0.5001, 0.5, 0.1418], ["Sr", "1b", 0.7378, 0.5, 0.6348], ["Ag", "1a", 0.4912, 0, 0.8471], ["Ag", "1a", 0.7458, 0, 0.3597], ["Ag", "1b", 0.261, 0.5, 0.7795], ["Ag", "1b", 0.9851, 0.5, 0.2946]], "relaxed_in": "r²SCAN", "starting_structure": "a calculated one from the Materials Project"}, "ground_state": {"method": "r²SCAN", "program": "our DFT code", "energy_above_hull_meV_per_atom": 4, "magnetic_order": "none"}, "notes_on_the_results": {"notes": ["Within 1.5 eV of the Fermi level the density of states, per eV and atom and averaged over about 0.1 eV, is highest (1.26) at +0.85 eV. Within 1.5 eV of the Fermi level it is lowest (0.019) at −1.30 eV."]}, "run_times": {"this_property": ["Our DFT code, r²SCAN single point with density of states, 2 runs (8 atoms, 240 k-points, 1,120-point k-mesh for the density of states): 74 to 77 s each on 16 vCPUs (AMD EPYC).", "Of these, the runs added for the analysis of the shells (methods run: r²SCAN) used 20 vCPU-minutes.", "Of these, the runs added for the analysis of the Fermi level (methods run: r²SCAN) used 21 vCPU-minutes.", "A calculation may also rest on runs that weren't added for it."]}}